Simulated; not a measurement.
{"formula": "Ba4MgIn3", "space_group": "P4/mmm", "property": "Bader charges", "method": {"name": "r²SCAN, with Bader's analysis of the density", "program": "our DFT code", "known_error": "In our tests on over 100 crystals, our DFT code's and VASP's mean charges of an element differed by 0.01 e in the median, and by about 0.3 e at most, in perchlorates, where our DFT code's match a calculation with all the electrons."}, "notes": ["Sites are numbered by element in the order of the structure's list, and are given only where an element's atoms differ by 0.05 e or more.", "A Bader charge is not an oxidation state: in a salt it's usually smaller, and in an alloy it also counts how the atoms share the space.", "Our own script averages the atoms' charges, and gives any maximum of the density on a bond between two like atoms of a non-metal or metalloid to those atoms.", "Electrons between the atoms, as in an electride, count as an atom's unless the density has a maximum there."], "caution": "The crystal's structure or ground state is in some doubt; see the notes after the results.", "values": {"mean_charges_e": {"Ba": 1.09, "Mg": -0.49, "In": -1.28}, "charges_of_unlike_sites_e": {"In1": -1.31, "In2": -1.4, "In3": -1.14}, "mean_basin_volumes_Å3": {"Ba": 32.4, "Mg": 39.2, "In": 49.0}}, "structure": {"cell": {"a": 6.057, "c": 8.616}, "sites": [["Ba", "4i", 0, 0.5, 0.2543], ["Mg", "1a", 0, 0, 0], ["In", "1b", 0, 0, 0.5], ["In", "1c", 0.5, 0.5, 0], ["In", "1d", 0.5, 0.5, 0.5]], "relaxed_in": "r²SCAN", "starting_structure": "a calculated one from the Alexandria database"}, "ground_state": {"method": "r²SCAN", "program": "our DFT code", "energy_above_hull_meV_per_atom": 62, "magnetic_order": "ferrimagnetic"}, "notes_on_the_results": {"notes": ["The remaining notes are on the crystal's structure and ground state.", "DFT often gives a metal weak moments that the real one lacks, so this one's may not be real."]}, "run_times": {"this_property": ["Our DFT code, r²SCAN single point with Bader charges, 2 runs (8 atoms, 256 k-points, spin-polarised): 76 s to 1.8 min each on 4 vCPUs (AMD EPYC)."]}}